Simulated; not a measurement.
{"formula": "CoAl2", "space_group": "Fd-3m", "property": "plasma frequency and Fermi velocity", "method": {"name": "r²SCAN", "program": "The DFT code and BoltzTraP2 26.3.1", "known_error": "In our tests on 28 metals, its plasma frequencies missed the measured ones by 13% in the median and were mostly too high, most of all in the magnets Fe and FeSn, at 1.7 and 2.6 times the measured."}, "notes": ["BoltzTraP2 interpolated the bands from 72 irreducible k-points. The sums over the Fermi surface are at 300 K, without spin–orbit coupling. The plasma frequency is Drude's, unscreened. All electrons are taken to have one mean free path λ, which isn't calculated. Correlations that make electrons heavier are left out.", "The remaining notes are on the crystal's structure and ground state.", "r²SCAN puts the magnetic metals Cr, Fe and Co too low in energy beside many of their compounds, so one that has been made can seem unstable, most of all where that element is among its competing phases."], "structure": {"origin_choice": 2, "cell": {"a": 10.777}, "sites": [["Co", "32e", 0.2185, 0.2185, 0.2185], ["Al", "16c", 0, 0, 0], ["Al", "48f", 0.4257, 0.125, 0.125]], "relaxed_in": "r²SCAN", "starting_structure": "a calculated one from the Alexandria database"}, "values": {"plasma_frequency_eV": 3.56, "rms_fermi_velocity_1e5_m_per_s": 3.58, "resistivity_times_mean_free_path_1e-16_ohm_m2": 14.3}, "ground_state": {"method": "r²SCAN", "program": "dft", "energy_above_hull_meV_per_atom": 45, "magnetic_order": "none"}, "notes_on_the_results": {"notes": ["On their own k-mesh, these sums have 0.49 states per eV and atom at the Fermi level."]}, "run_times": {"this_property": ["r²SCAN single point with band energies, 5 runs (24 atoms, 5×5×5 k-mesh): from 21 s (bands at 16 k-points) to 85 s (bands at 320 k-points) on 4 vCPUs (Intel Xeon), summing to 3.5 min.", "BoltzTraP2, band interpolation and Boltzmann transport, 3 runs (24 atoms, 7 bands): from 4 s (16 irreducible k-points) to 4 s (72 irreducible k-points) on 4 vCPUs (Intel Xeon), summing to 12 s.", "Together these used 15 vCPU-minutes."]}}